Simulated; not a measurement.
{"formula": "Sr2P6O17", "space_group": "P2_1", "property": "infrared spectrum", "method": {"name": "r²SCAN, from the harmonic vibrations at Γ and the Born charges", "program": "dft", "known_error": "In our tests of r²SCAN on 200 measured infrared and Raman lines of 41 crystals, half of the frequencies were within 1.6% and nine in ten within 7%, soft ones worst, but no intensity was compared with a measurement."}, "notes": ["By symmetry, the optical modes are 74A + 73B, seen in both Raman and infrared spectra.", "Only a few kinds of bond are examined in naming a mode's motion, so it may also stretch others.", "The lines are at their harmonic, transverse frequencies. Stability away from Γ wasn't calculated. Intensities are areas, averaged over directions and for a mole of the formula as it's written. A relative one has the largest as 100. Brackets give the direction of the field that is absorbed. Only the main shares of the kinetic energy are given.", "The remaining notes are on the crystal's structure and ground state.", "The gap in r²SCAN is typically 20 to 30% too narrow, by our tests."], "caution": "Some of these results are doubtful; see the notes after them.", "structure": {"cell": {"a": 7.189, "b": 13.318, "c": 7.204, "beta": 105.33}, "sites": [["Sr", "2a", 0.19, 0, 0.3784], ["Sr", "2a", 0.2155, 0.7143, 0.6716], ["P", "2a", 0.0134, 0.7799, 0.1016], ["P", "2a", 0.2425, 0.4595, 0.0228], ["P", "2a", 0.2592, 0.4911, 0.4466], ["P", "2a", 0.318, 0.2695, 0.4985], ["P", "2a", 0.3243, 0.9666, 0.8817], ["P", "2a", 0.34, 0.1811, 0.8839], ["O", "2a", 0.079, 0.8212, 0.3], ["O", "2a", 0.0946, 0.552, 0.4727], ["O", "2a", 0.1238, 0.1846, 0.8908], ["O", "2a", 0.1443, 0.5239, 0.8617], ["O", "2a", 0.1464, 0.7505, 0.9882], ["O", "2a", 0.1521, 0.3537, 0.031], ["O", "2a", 0.1693, 0.1924, 0.4134], ["O", "2a", 0.2064, 0.3754, 0.4618], ["O", "2a", 0.2269, 0.979, 0.0359], ["O", "2a", 0.2553, 0.5065, 0.2223], ["O", "2a", 0.2469, 0.9033, 0.7091], ["O", "2a", 0.3517, 0.076, 0.7856], ["O", "2a", 0.3634, 0.2614, 0.7338], ["O", "2a", 0.4564, 0.5155, 0.5623], ["O", "2a", 0.455, 0.435, 0.0198], ["O", "2a", 0.479, 0.1921, 0.0709], ["O", "2a", 0.4942, 0.7748, 0.5459]], "relaxed_in": "r²SCAN", "starting_structure": "a measured one from the Crystallography Open Database"}, "values": {"infrared_active_lines": 147, "strongest_line_cm-1": 931, "its_intensity_km_per_mol": 1436, "total_intensity_km_per_mol": 17534, "highest_polar_longitudinal_frequency_cm-1": 1385, "lines": [{"frequency_cm-1": 46, "symmetry": "A (∥ b)", "relative_intensity": 0, "raman_active": true, "kinetic_energy": "O 41%, Sr 36%, P 23%"}, {"frequency_cm-1": 49, "symmetry": "A (∥ b)", "relative_intensity": 0, "raman_active": true, "kinetic_energy": "O 49%, Sr 26%, P 25%"}, {"frequency_cm-1": 55, "symmetry": "A (∥ b)", "relative_intensity": 0, "raman_active": true, "kinetic_energy": "O 69%, Sr 19%"}, {"frequency_cm-1": 61, "symmetry": "B (⊥ b)", "relative_intensity": 0, "raman_active": true, "kinetic_energy": "O 47%, Sr 38%"}, {"frequency_cm-1": 63, "symmetry": "A (∥ b)", "relative_intensity": 0, "raman_active": true, "kinetic_energy": "O 40%, Sr 39%, P 21%"}, {"frequency_cm-1": 68, "symmetry": "A (∥ b)", "relative_intensity": 0, "raman_active": true, "kinetic_energy": "O 40%, Sr 38%, P 22%"}, {"frequency_cm-1": 78, "symmetry": "B (⊥ b)", "relative_intensity": 0, "raman_active": true, "kinetic_energy": "O 63%, Sr 21%, P 17%"}, {"frequency_cm-1": 81, "symmetry": "B (⊥ b)", "relative_intensity": 0, "raman_active": true, "kinetic_energy": "O 44%, Sr 38%, P 18%"}, {"frequency_cm-1": 86, "symmetry": "A (∥ b)", "relative_intensity": 0, "raman_active": true, "kinetic_energy": "O 51%, Sr 29%, P 20%"}, {"frequency_cm-1": 87, "symmetry": "B (⊥ b)", "relative_intensity": 0, "raman_active": true, "kinetic_energy": "O 76%, P 17%"}, {"frequency_cm-1": 90, "symmetry": "A (∥ b)", "relative_intensity": 1, "raman_active": true, "kinetic_energy": "O 64%, P 19%, Sr 17%"}, {"frequency_cm-1": 91, "symmetry": "B (⊥ b)", "relative_intensity": 0, "raman_active": true, "kinetic_energy": "O 56%, Sr 24%, P 20%"}, {"frequency_cm-1": 98, "symmetry": "B (⊥ b)", "relative_intensity": 0, "raman_active": true, "kinetic_energy": "O 64%, P 26%"}, {"frequency_cm-1": 102, "symmetry": "B (⊥ b)", "relative_intensity": 1, "raman_active": true, "kinetic_energy": "Sr 55%, O 37%"}, {"frequency_cm-1": 102, "symmetry": "A (∥ b)", "relative_intensity": 0, "raman_active": true, "kinetic_energy": "O 83%"}, {"frequency_cm-1": 110, "symmetry": "A (∥ b)", "relative_intensity": 0, "raman_active": true, "kinetic_energy": "O 54%, Sr 27%, P 19%"}, {"frequency_cm-1": 112, "symmetry": "B (⊥ b)", "relative_intensity": 0, "raman_active": true, "kinetic_energy": "O 72%, P 20%"}, {"frequency_cm-1": 114, "symmetry": "B (⊥ b)", "relative_intensity": 0, "raman_active": true, "kinetic_energy": "O 56%, Sr 36%"}, {"frequency_cm-1": 123, "symmetry": "A (∥ b)", "relative_intensity": 0, "raman_active": true, "kinetic_energy": "O 63%, Sr 26%"}, {"frequency_cm-1": 123, "symmetry": "B (⊥ b)", "relative_intensity": 1, "raman_active": true, "kinetic_energy": "O 69%, P 17%"}, {"frequency_cm-1": 128, "symmetry": "A (∥ b)", "relative_intensity": 0, "raman_active": true, "kinetic_energy": "O 69%, P 18%"}, {"frequency_cm-1": 133, "symmetry": "A (∥ b)", "relative_intensity": 4, "raman_active": true, "kinetic_energy": "O 57%, Sr 29%"}, {"frequency_cm-1": 135, "symmetry": "B (⊥ b)", "relative_intensity": 4, "raman_active": true, "kinetic_energy": "O 53%, Sr 27%, P 21%"}, {"frequency_cm-1": 138, "symmetry": "A (∥ b)", "relative_intensity": 2, "raman_active": true, "kinetic_energy": "O 51%, Sr 40%"}, {"frequency_cm-1": 141, "symmetry": "B (⊥ b)", "relative_intensity": 0, "raman_active": true, "kinetic_energy": "O 48%, Sr 38%"}, {"frequency_cm-1": 144, "symmetry": "B (⊥ b)", "relative_intensity": 2, "raman_active": true, "kinetic_energy": "O 66%, P 20%"}, {"frequency_cm-1": 149, "symmetry": "A (∥ b)", "relative_intensity": 0, "raman_active": true, "kinetic_energy": "O 58%, Sr 30%"}, {"frequency_cm-1": 153, "symmetry": "B (⊥ b)", "relative_intensity": 4, "raman_active": true, "kinetic_energy": "O 55%, Sr 35%"}, {"frequency_cm-1": 153, "symmetry": "A (∥ b)", "relative_intensity": 0, "raman_active": true, "kinetic_energy": "O 72%, P 20%"}, {"frequency_cm-1": 157, "symmetry": "B (⊥ b)", "relative_intensity": 2, "raman_active": true, "kinetic_energy": "O 62%, Sr 26%"}, {"frequency_cm-1": 160, "symmetry": "A (∥ b)", "relative_intensity": 0, "raman_active": true, "kinetic_energy": "O 47%, Sr 41%"}, {"frequency_cm-1": 163, "symmetry": "B (⊥ b)", "relative_intensity": 5, "raman_active": true, "kinetic_energy": "O 51%, Sr 39%"}, {"frequency_cm-1": 168, "symmetry": "A (∥ b)", "relative_intensity": 0, "raman_active": true, "kinetic_energy": "O 53%, Sr 39%"}, {"frequency_cm-1": 172, "symmetry": "B (⊥ b)", "relative_intensity": 2, "raman_active": true, "kinetic_energy": "O 60%, Sr 25%, P 15%"}, {"frequency_cm-1": 179, "symmetry": "A (∥ b)", "relative_intensity": 0, "raman_active": true, "kinetic_energy": "O 53%, Sr 30%, P 17%"}, {"frequency_cm-1": 182, "symmetry": "B (⊥ b)", "relative_intensity": 2, "raman_active": true, "kinetic_energy": "O 71%, Sr 17%"}, {"frequency_cm-1": 182, "symmetry": "A (∥ b)", "relative_intensity": 3, "raman_active": true, "kinetic_energy": "O 70%, Sr 18%"}, {"frequency_cm-1": 184, "symmetry": "B (⊥ b)", "relative_intensity": 2, "raman_active": true, "kinetic_energy": "O 73%, Sr 17%"}, {"frequency_cm-1": 188, "symmetry": "A (∥ b)", "relative_intensity": 0, "raman_active": true, "kinetic_energy": "O 72%, Sr 17%"}, {"frequency_cm-1": 195, "symmetry": "A (∥ b)", "relative_intensity": 0, "raman_active": true, "kinetic_energy": "O 85%"}, {"frequency_cm-1": 197, "symmetry": "B (⊥ b)", "relative_intensity": 12, "raman_active": true, "kinetic_energy": "O 48%, Sr 40%"}, {"frequency_cm-1": 201, "symmetry": "B (⊥ b)", "relative_intensity": 0, "raman_active": true, "kinetic_energy": "O 80%, P 16%"}, {"frequency_cm-1": 201, "symmetry": "A (∥ b)", "relative_intensity": 0, "raman_active": true, "kinetic_energy": "O 58%, Sr 32%"}, {"frequency_cm-1": 238, "symmetry": "B (⊥ b)", "relative_intensity": 0, "raman_active": true, "kinetic_energy": "O 82%, P 17%"}, {"frequency_cm-1": 242, "symmetry": "A (∥ b)", "relative_intensity": 0, "raman_active": true, "kinetic_energy": "O 78%, P 21%"}, {"frequency_cm-1": 244, "symmetry": "A (∥ b)", "relative_intensity": 2, "raman_active": true, "kinetic_energy": "O 83%, P 16%"}, {"frequency_cm-1": 259, "symmetry": "B (⊥ b)", "relative_intensity": 1, "raman_active": true, "kinetic_energy": "O 83%, P 16%"}, {"frequency_cm-1": 266, "symmetry": "A (∥ b)", "relative_intensity": 0, "raman_active": true, "kinetic_energy": "O 91%"}, {"frequency_cm-1": 270, "symmetry": "B (⊥ b)", "relative_intensity": 0, "raman_active": true, "kinetic_energy": "O 92%"}, {"frequency_cm-1": 278, "symmetry": "B (⊥ b)", "relative_intensity": 0, "raman_active": true, "kinetic_energy": "O 84%, P 16%"}, {"frequency_cm-1": 282, "symmetry": "A (∥ b)", "relative_intensity": 0, "raman_active": true, "kinetic_energy": "O 85%"}, {"frequency_cm-1": 295, "symmetry": "A (∥ b)", "relative_intensity": 0, "raman_active": true, "kinetic_energy": "O 91%"}, {"frequency_cm-1": 297, "symmetry": "B (⊥ b)", "relative_intensity": 2, "raman_active": true, "kinetic_energy": "O 91%"}, {"frequency_cm-1": 308, "symmetry": "B (⊥ b)", "relative_intensity": 0, "raman_active": true, "kinetic_energy": "O 87%"}, {"frequency_cm-1": 309, "symmetry": "A (∥ b)", "relative_intensity": 0, "raman_active": true, "kinetic_energy": "O 87%"}, {"frequency_cm-1": 319, "symmetry": "A (∥ b)", "relative_intensity": 0, "raman_active": true, "kinetic_energy": "O 87%"}, {"frequency_cm-1": 320, "symmetry": "B (⊥ b)", "relative_intensity": 2, "raman_active": true, "kinetic_energy": "O 82%, P 17%"}, {"frequency_cm-1": 331, "symmetry": "A (∥ b)", "relative_intensity": 3, "raman_active": true, "kinetic_energy": "O 84%, P 16%"}, {"frequency_cm-1": 334, "symmetry": "B (⊥ b)", "relative_intensity": 1, "raman_active": true, "kinetic_energy": "O 86%"}, {"frequency_cm-1": 346, "symmetry": "A (∥ b)", "relative_intensity": 0, "raman_active": true, "kinetic_energy": "O 89%"}, {"frequency_cm-1": 351, "symmetry": "A (∥ b)", "relative_intensity": 0, "raman_active": true, "kinetic_energy": "O 81%, P 19%"}, {"frequency_cm-1": 351, "symmetry": "B (⊥ b)", "relative_intensity": 1, "raman_active": true, "kinetic_energy": "O 92%"}, {"frequency_cm-1": 360, "symmetry": "B (⊥ b)", "relative_intensity": 0, "raman_active": true, "kinetic_energy": "O 88%"}, {"frequency_cm-1": 363, "symmetry": "B (⊥ b)", "relative_intensity": 2, "raman_active": true, "kinetic_energy": "O 85%"}, {"frequency_cm-1": 367, "symmetry": "A (∥ b)", "relative_intensity": 1, "raman_active": true, "kinetic_energy": "O 86%"}, {"frequency_cm-1": 375, "symmetry": "A (∥ b)", "relative_intensity": 0, "raman_active": true, "kinetic_energy": "O 82%, P 18%"}, {"frequency_cm-1": 379, "symmetry": "B (⊥ b)", "relative_intensity": 0, "raman_active": true, "kinetic_energy": "O 82%, P 18%"}, {"frequency_cm-1": 390, "symmetry": "B (⊥ b)", "relative_intensity": 4, "raman_active": true, "kinetic_energy": "O 85%, P 15%"}, {"frequency_cm-1": 396, "symmetry": "A (∥ b)", "relative_intensity": 3, "raman_active": true, "kinetic_energy": "O 93%"}, {"frequency_cm-1": 402, "symmetry": "A (∥ b)", "relative_intensity": 0, "raman_active": true, "kinetic_energy": "O 83%, P 17%"}, {"frequency_cm-1": 403, "symmetry": "B (⊥ b)", "relative_intensity": 6, "raman_active": true, "kinetic_energy": "O 83%, P 16%"}, {"frequency_cm-1": 410, "symmetry": "A (∥ b)", "relative_intensity": 1, "raman_active": true, "kinetic_energy": "O 82%, P 18%"}, {"frequency_cm-1": 423, "symmetry": "B (⊥ b)", "relative_intensity": 12, "raman_active": true, "kinetic_energy": "O 83%, P 16%"}, {"frequency_cm-1": 430, "symmetry": "A (∥ b)", "relative_intensity": 2, "raman_active": true, "kinetic_energy": "O 74%, P 25%"}, {"frequency_cm-1": 432, "symmetry": "B (⊥ b)", "relative_intensity": 3, "raman_active": true, "kinetic_energy": "O 74%, P 26%"}, {"frequency_cm-1": 440, "symmetry": "B (⊥ b)", "relative_intensity": 4, "raman_active": true, "kinetic_energy": "O 76%, P 24%"}, {"frequency_cm-1": 444, "symmetry": "A (∥ b)", "relative_intensity": 0, "raman_active": true, "kinetic_energy": "O 71%, P 28%"}, {"frequency_cm-1": 450, "symmetry": "B (⊥ b)", "relative_intensity": 14, "raman_active": true, "kinetic_energy": "O 69%, P 30%"}, {"frequency_cm-1": 451, "symmetry": "A (∥ b)", "relative_intensity": 0, "raman_active": true, "kinetic_energy": "O 75%, P 24%"}, {"frequency_cm-1": 456, "symmetry": "A (∥ b)", "relative_intensity": 25, "raman_active": true, "kinetic_energy": "O 71%, P 29%"}, {"frequency_cm-1": 459, "symmetry": "B (⊥ b)", "relative_intensity": 8, "raman_active": true, "kinetic_energy": "O 75%, P 24%"}, {"frequency_cm-1": 467, "symmetry": "A (∥ b)", "relative_intensity": 18, "raman_active": true, "kinetic_energy": "O 66%, P 33%"}, {"frequency_cm-1": 469, "symmetry": "B (⊥ b)", "relative_intensity": 18, "raman_active": true, "kinetic_energy": "O 78%, P 22%"}, {"frequency_cm-1": 481, "symmetry": "B (⊥ b)", "relative_intensity": 18, "raman_active": true, "kinetic_energy": "O 70%, P 30%"}, {"frequency_cm-1": 484, "symmetry": "A (∥ b)", "relative_intensity": 10, "raman_active": true, "kinetic_energy": "O 67%, P 33%"}, {"frequency_cm-1": 489, "symmetry": "A (∥ b)", "relative_intensity": 0, "raman_active": true, "kinetic_energy": "O 77%, P 23%"}, {"frequency_cm-1": 493, "symmetry": "B (⊥ b)", "relative_intensity": 13, "raman_active": true, "kinetic_energy": "O 65%, P 34%"}, {"frequency_cm-1": 511, "symmetry": "A (∥ b)", "relative_intensity": 7, "raman_active": true, "kinetic_energy": "O 66%, P 34%"}, {"frequency_cm-1": 515, "symmetry": "A (∥ b)", "relative_intensity": 15, "raman_active": true, "kinetic_energy": "O 78%, P 21%"}, {"frequency_cm-1": 517, "symmetry": "B (⊥ b)", "relative_intensity": 13, "raman_active": true, "kinetic_energy": "O 74%, P 26%"}, {"frequency_cm-1": 524, "symmetry": "A (∥ b)", "relative_intensity": 1, "raman_active": true, "kinetic_energy": "O 65%, P 35%"}, {"frequency_cm-1": 528, "symmetry": "B (⊥ b)", "relative_intensity": 12, "raman_active": true, "kinetic_energy": "O 70%, P 30%"}, {"frequency_cm-1": 542, "symmetry": "B (⊥ b)", "relative_intensity": 13, "raman_active": true, "kinetic_energy": "O 74%, P 25%"}, {"frequency_cm-1": 545, "symmetry": "A (∥ b)", "relative_intensity": 23, "raman_active": true, "kinetic_energy": "O 72%, P 28%"}, {"frequency_cm-1": 548, "symmetry": "B (⊥ b)", "relative_intensity": 2, "raman_active": true, "kinetic_energy": "O 66%, P 33%"}, {"frequency_cm-1": 550, "symmetry": "A (∥ b)", "relative_intensity": 0, "raman_active": true, "kinetic_energy": "O 74%, P 26%"}, {"frequency_cm-1": 556, "symmetry": "B (⊥ b)", "relative_intensity": 2, "raman_active": true, "kinetic_energy": "O 76%, P 24%"}, {"frequency_cm-1": 575, "symmetry": "A (∥ b)", "relative_intensity": 0, "raman_active": true, "kinetic_energy": "O 77%, P 22%"}, {"frequency_cm-1": 578, "symmetry": "B (⊥ b)", "relative_intensity": 2, "raman_active": true, "kinetic_energy": "O 76%, P 24%"}, {"frequency_cm-1": 630, "symmetry": "A (∥ b)", "relative_intensity": 0, "raman_active": true, "kinetic_energy": "O 58%, P 42%"}, {"frequency_cm-1": 635, "symmetry": "B (⊥ b)", "relative_intensity": 3, "raman_active": true, "kinetic_energy": "O 52%, P 48%"}, {"frequency_cm-1": 651, "symmetry": "B (⊥ b)", "relative_intensity": 5, "raman_active": true, "kinetic_energy": "O 51%, P 49%"}, {"frequency_cm-1": 658, "symmetry": "A (∥ b)", "relative_intensity": 1, "raman_active": true, "kinetic_energy": "P 51%, O 49%"}, {"frequency_cm-1": 688, "symmetry": "A (∥ b)", "relative_intensity": 3, "raman_active": true, "kinetic_energy": "P 51%, O 49%"}, {"frequency_cm-1": 689, "symmetry": "B (⊥ b)", "relative_intensity": 6, "raman_active": true, "kinetic_energy": "P 53%, O 47%"}, {"frequency_cm-1": 716, "symmetry": "A (∥ b)", "relative_intensity": 8, "raman_active": true, "kinetic_energy": "P 59%, O 41%"}, {"frequency_cm-1": 728, "symmetry": "B (⊥ b)", "relative_intensity": 5, "raman_active": true, "kinetic_energy": "P 53%, O 47%"}, {"frequency_cm-1": 739, "symmetry": "A (∥ b)", "relative_intensity": 11, "raman_active": true, "kinetic_energy": "P 60%, O 40%", "motion": "stretches P–O"}, {"frequency_cm-1": 741, "symmetry": "B (⊥ b)", "relative_intensity": 13, "raman_active": true, "kinetic_energy": "P 59%, O 41%", "motion": "stretches P–O"}, {"frequency_cm-1": 765, "symmetry": "B (⊥ b)", "relative_intensity": 9, "raman_active": true, "kinetic_energy": "P 64%, O 36%", "motion": "stretches P–O"}, {"frequency_cm-1": 768, "symmetry": "A (∥ b)", "relative_intensity": 21, "raman_active": true, "kinetic_energy": "P 58%, O 42%", "motion": "stretches P–O"}, {"frequency_cm-1": 774, "symmetry": "A (∥ b)", "relative_intensity": 0, "raman_active": true, "kinetic_energy": "P 52%, O 48%", "motion": "stretches P–O"}, {"frequency_cm-1": 783, "symmetry": "B (⊥ b)", "relative_intensity": 2, "raman_active": true, "kinetic_energy": "P 52%, O 48%", "motion": "stretches P–O"}, {"frequency_cm-1": 931, "symmetry": "A (∥ b)", "relative_intensity": 100, "raman_active": true, "kinetic_energy": "O 78%, P 22%", "motion": "stretches P–O"}, {"frequency_cm-1": 940, "symmetry": "A (∥ b)", "relative_intensity": 6, "raman_active": true, "kinetic_energy": "O 78%, P 22%", "motion": "stretches P–O"}, {"frequency_cm-1": 942, "symmetry": "B (⊥ b)", "relative_intensity": 58, "raman_active": true, "kinetic_energy": "O 81%, P 19%", "motion": "stretches P–O"}, {"frequency_cm-1": 968, "symmetry": "B (⊥ b)", "relative_intensity": 40, "raman_active": true, "kinetic_energy": "O 76%, P 24%", "motion": "stretches P–O"}, {"frequency_cm-1": 1010, "symmetry": "B (⊥ b)", "relative_intensity": 29, "raman_active": true, "kinetic_energy": "O 79%, P 21%", "motion": "stretches P–O"}, {"frequency_cm-1": 1012, "symmetry": "A (∥ b)", "relative_intensity": 4, "raman_active": true, "kinetic_energy": "O 79%, P 21%", "motion": "stretches P–O"}, {"frequency_cm-1": 1022, "symmetry": "A (∥ b)", "relative_intensity": 4, "raman_active": true, "kinetic_energy": "O 76%, P 24%", "motion": "stretches P–O"}, {"frequency_cm-1": 1023, "symmetry": "B (⊥ b)", "relative_intensity": 66, "raman_active": true, "kinetic_energy": "O 77%, P 23%", "motion": "stretches P–O"}, {"frequency_cm-1": 1033, "symmetry": "A (∥ b)", "relative_intensity": 45, "raman_active": true, "kinetic_energy": "O 84%, P 16%", "motion": "stretches P–O"}, {"frequency_cm-1": 1051, "symmetry": "B (⊥ b)", "relative_intensity": 42, "raman_active": true, "kinetic_energy": "O 89%", "motion": "stretches P–O"}, {"frequency_cm-1": 1067, "symmetry": "A (∥ b)", "relative_intensity": 32, "raman_active": true, "kinetic_energy": "O 81%, P 19%", "motion": "stretches P–O"}, {"frequency_cm-1": 1097, "symmetry": "B (⊥ b)", "relative_intensity": 31, "raman_active": true, "kinetic_energy": "O 80%, P 20%", "motion": "stretches P–O"}, {"frequency_cm-1": 1100, "symmetry": "A (∥ b)", "relative_intensity": 7, "raman_active": true, "kinetic_energy": "O 84%, P 16%", "motion": "stretches P–O"}, {"frequency_cm-1": 1112, "symmetry": "A (∥ b)", "relative_intensity": 0, "raman_active": true, "kinetic_energy": "O 90%", "motion": "stretches P–O"}, {"frequency_cm-1": 1112, "symmetry": "B (⊥ b)", "relative_intensity": 52, "raman_active": true, "kinetic_energy": "O 87%", "motion": "stretches P–O"}, {"frequency_cm-1": 1114, "symmetry": "B (⊥ b)", "relative_intensity": 11, "raman_active": true, "kinetic_energy": "O 81%, P 19%", "motion": "stretches P–O"}, {"frequency_cm-1": 1137, "symmetry": "B (⊥ b)", "relative_intensity": 5, "raman_active": true, "kinetic_energy": "O 73%, P 27%", "motion": "stretches P–O"}, {"frequency_cm-1": 1137, "symmetry": "A (∥ b)", "relative_intensity": 3, "raman_active": true, "kinetic_energy": "O 76%, P 24%", "motion": "stretches P–O"}, {"frequency_cm-1": 1145, "symmetry": "A (∥ b)", "relative_intensity": 6, "raman_active": true, "kinetic_energy": "O 74%, P 26%", "motion": "stretches P–O"}, {"frequency_cm-1": 1148, "symmetry": "B (⊥ b)", "relative_intensity": 4, "raman_active": true, "kinetic_energy": "O 75%, P 25%", "motion": "stretches P–O"}, {"frequency_cm-1": 1157, "symmetry": "A (∥ b)", "relative_intensity": 1, "raman_active": true, "kinetic_energy": "O 76%, P 24%", "motion": "stretches P–O"}, {"frequency_cm-1": 1157, "symmetry": "B (⊥ b)", "relative_intensity": 0, "raman_active": true, "kinetic_energy": "O 76%, P 24%", "motion": "stretches P–O"}, {"frequency_cm-1": 1273, "symmetry": "A (∥ b)", "relative_intensity": 0, "raman_active": true, "kinetic_energy": "O 56%, P 44%", "motion": "stretches P–O"}, {"frequency_cm-1": 1274, "symmetry": "B (⊥ b)", "relative_intensity": 17, "raman_active": true, "kinetic_energy": "O 56%, P 44%", "motion": "stretches P–O"}, {"frequency_cm-1": 1282, "symmetry": "A (∥ b)", "relative_intensity": 15, "raman_active": true, "kinetic_energy": "O 58%, P 42%", "motion": "stretches P–O"}, {"frequency_cm-1": 1287, "symmetry": "B (⊥ b)", "relative_intensity": 40, "raman_active": true, "kinetic_energy": "O 58%, P 42%", "motion": "stretches P–O"}, {"frequency_cm-1": 1298, "symmetry": "B (⊥ b)", "relative_intensity": 9, "raman_active": true, "kinetic_energy": "O 57%, P 43%", "motion": "stretches P–O"}, {"frequency_cm-1": 1299, "symmetry": "A (∥ b)", "relative_intensity": 0, "raman_active": true, "kinetic_energy": "O 57%, P 43%", "motion": "stretches P–O"}, {"frequency_cm-1": 1314, "symmetry": "B (⊥ b)", "relative_intensity": 28, "raman_active": true, "kinetic_energy": "O 56%, P 44%", "motion": "stretches P–O"}, {"frequency_cm-1": 1316, "symmetry": "A (∥ b)", "relative_intensity": 12, "raman_active": true, "kinetic_energy": "O 55%, P 45%", "motion": "stretches P–O"}, {"frequency_cm-1": 1319, "symmetry": "A (∥ b)", "relative_intensity": 2, "raman_active": true, "kinetic_energy": "O 55%, P 44%", "motion": "stretches P–O"}, {"frequency_cm-1": 1324, "symmetry": "B (⊥ b)", "relative_intensity": 42, "raman_active": true, "kinetic_energy": "O 56%, P 44%", "motion": "stretches P–O"}, {"frequency_cm-1": 1333, "symmetry": "A (∥ b)", "relative_intensity": 0, "raman_active": true, "kinetic_energy": "O 58%, P 42%", "motion": "stretches P–O"}, {"frequency_cm-1": 1340, "symmetry": "B (⊥ b)", "relative_intensity": 98, "raman_active": true, "kinetic_energy": "O 57%, P 43%", "motion": "stretches P–O"}]}, "ground_state": {"method": "r²SCAN", "program": "dft", "energy_above_hull_meV_per_atom": 0, "magnetic_order": "none"}, "notes_on_the_results": {"notes": ["The second strongest line, at 1340 cm⁻¹, is 98% as strong as the strongest, so a small error could make them change places.", "The Born charges, as means over directions and each element's atoms, are 2.65 for Sr, 3.57 for P and −1.57 for O. A line's dipole needn't follow from the mean Born charges, since their principal values run from −3.53 to −0.84 for O."]}, "run_times": {"this_property": ["r²SCAN DFPT Γ-point phonons, permittivity and Born charges with their ground state (50 atoms, 20 k-points, further k-points of its own for the field's response): 7.2 min on 16 vCPUs (AMD EPYC)."]}}